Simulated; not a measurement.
{"formula": "K2AuP", "space_group": "Cmcm", "property": "point defect", "of": {"defect": "P vacancy"}, "method": {"name": "r²SCAN+rVV10 supercell at one k-point, searched from several starting structures in PBEsol, corrected for its size, and set against HSE06's band edges", "program": "VASP 6.6.1, with our DFT code for the band edges and the permittivity, and pydefect 0.10.1 for the correction", "known_error": "Seven anion vacancies' levels were 0.6 eV from measured ones on average; formation energies were 0.5 eV off for Schottky and Frenkel pairs, nearly all in halides, and a like calculation of neutral oxygen vacancies was 0.8 eV off."}, "notes": ["Charges from +3 to −3 were calculated, in a supercell of 48 atoms whose images lie 9.7 Å apart. There, at one mean-value k-point, away from Γ, VASP relaxed 14 defect structures with PBEsol, and then, with r²SCAN+rVV10, the best at each charge that the defect held. A relaxation stops, often at its first step in the second functional, once it is predicted to gain under 4 meV more in the first or 8 meV in the second, and that gain is counted. One that runs out of steps may have up to 50 meV left. The size correction (after Kumagai and Oba) uses a static permittivity of 7.5 to 15.5 by axis.", "The remaining notes are on the crystal's structure and ground state.", "The gap in r²SCAN+rVV10 is typically 20 to 30% too narrow, by our tests."], "caution": "Some of these results are doubtful; see the notes after them.", "structure": {"cell": {"a": 9.68, "b": 7.396, "c": 6.086}, "sites": [["K", "8g", 0.1716, 0.3541, 0.25], ["Au", "4a", 0, 0, 0], ["P", "4c", 0, 0.7485, 0.25]], "relaxed_in": "r²SCAN+rVV10", "starting_structure": "a measured one from the Crystallography Open Database"}, "values": {"host_band_gap_eV": 1.49, "stable_charges": [1, 0], "transition_levels": [{"charges": "+1/0", "above_valence_band_eV": 1.46, "below_conduction_band_eV": 0.03, "kind": "shallow donor"}], "formation_energy_with_fermi_level_at_valence_band_top_eV": {"+1": -0.01, "0": 1.45}, "formation_energy_with_fermi_level_in_mid_gap_eV": 0.74, "growth_for_these_energies": {"favours_the_defect": "most", "chemical_potentials_from_elements_at_0_K_eV": {"P": -1.73}, "in_equilibrium_with": ["elemental K", "solid K₃Au₂ from our own calculations"]}, "opposite_growth": {"chemical_potentials_from_elements_at_0_K_eV": {"P": -0.45}, "in_equilibrium_with": ["solid K₃Au₃P₂ (structure by analogy)", "solid K₂P₃ from the Materials Project"], "adds_to_formation_energy_eV": 1.28}}, "ground_state": {"method": "r²SCAN+rVV10", "program": "our DFT code", "energy_above_hull_meV_per_atom": 0, "magnetic_order": "none"}, "notes_on_the_results": {"notes": ["Aligned by the mean electrostatic potential, HSE06's valence-band top lies 0.30 eV below r²SCAN+rVV10's, and its conduction-band bottom 0.08 eV above r²SCAN+rVV10's, whose gap is 1.11 eV with the supercell's settings. These values leave out spin–orbit coupling, which narrows the ground state's gap by 0.10 eV. Unless it is said below, a deep level stays put while those edges move, so its depth changes by that edge's shift.", "The level (+1/0) is shallow: no deeper state of its electron was found by a search that began in PBEsol, and a hydrogen-like model with a calculated band mass of 0.3 free-electron masses binds it by roughly 0.035 eV.", "At a charge of +1, its 2 nearest Au (at first 2.40 Å away) move about 0.1 Å inwards.", "With the Fermi level at the valence-band top, the formation energy is 3.50 eV at a charge of −1. By these runs that charge is never stable, and in a larger cell the defect may not keep it.", "With the Fermi level less than 0.01 eV above the valence-band top its energy is below zero, so it would form until it had pushed the Fermi level back."]}, "run_times": {"this_property": ["Our DFT code, r²SCAN single point, 2 runs (8 atoms): 8 s (48 k-points) and 9 s (180 k-points) on 4 vCPUs (AMD EPYC).", "Our DFT code, r²SCAN single point with band energies, 2 runs (8 atoms, 48 k-points): 8 s (bands at 8 k-points) and 9 s (bands at 70 k-points) on 4 vCPUs (AMD EPYC).", "Our DFT code, HSE06 single point with band energies (8 atoms, 105 k-points, bands at 1 k-point): 71 s on 16 vCPUs (AMD EPYC).", "Our DFT code, r²SCAN single point with band energies (8 atoms, 105 k-points, bands at 4 k-points): 8 s on 4 vCPUs (AMD EPYC).", "Our DFT code, r²SCAN DFPT Γ-point phonons, permittivity and Born charges with their ground state (8 atoms, 5×5×5 k-mesh, further k-points of its own for the field's response): 44 s on 16 vCPUs (AMD EPYC).", "pydefect, finite-size charge corrections, 15 runs: 2 to 3 s each on 4 vCPUs, summing to 37 s.", "Its runs, timed or not, include those on the perfect crystal, and any on an element, but not those behind its hull of competing phases."]}}